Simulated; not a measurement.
{"formula": "BaSr2CaPt", "space_group": "P4/mmm", "property": "magnetic ground state among collinear orders", "method": {"name": "r²SCAN", "program": "dft", "known_error": "On metals with no moment on V to Ni or in an f shell in our tests, it told rightly whether a magnet has a net moment or is an antiferromagnet in 4 of 7, gave moments to 7 of 18 that have no magnetic order, and made weak magnets' moments several times too large. Its competing phases and elements may have used any of our builds. Put on one zero, their energies agreed within 0.13 meV per atom in nine of ten, but about one magnetic run in fifty ended in another state."}, "notes": ["The moments are spins alone, and a site's is that within a sphere whose radius is about 0.4 of its atom's shortest bond.", "The values with spin–orbit coupling rest on a further run, with no atom moved and the spins started along c. All the others leave it out."], "caution": "Some of these results are doubtful; see the notes after them.", "values": {"magnetic_order": "ferromagnetic", "kind_of_order_is_decided_in_this_method": false, "net_moment_μB_per_formula_unit": 0.29, "magnetisation_T": 0.016, "site_moments_μB": {"Ba": 0.08}, "spin_polarisation_at_fermi_level_percent": -15, "with_spin_orbit": {"sizes_of_spin_moments_μB": {"Ba": 0.2}, "net_spin_moment_μB_per_formula_unit": 0.77}, "without_it_on_the_same_k_points": {"sizes_of_spin_moments_μB": {"Ba": 0.19}, "net_spin_moment_μB_per_formula_unit": 0.74}, "list_of_orders": [{"order": "parallel spins", "energy_meV_per_magnetic_atom": -9.2}, {"order": "no moments", "energy_meV_per_magnetic_atom": 0}]}, "structure": {"cell": {"a": 6.074, "c": 5.804}, "sites": [["Ba", "1a", 0, 0, 0], ["Sr", "2e", 0, 0.5, 0.5], ["Ca", "1c", 0.5, 0.5, 0], ["Pt", "1d", 0.5, 0.5, 0.5]], "relaxed_in": "r²SCAN", "starting_structure": "a calculated one from the Alexandria database"}, "ground_state": {"method": "r²SCAN", "program": "dft", "energy_above_hull_meV_per_atom": 55}, "notes_on_the_results": {"notes": ["By their coarse meshes of k-points, the list's energies can be several meV off.", "The polarisation is averaged over about 0.1 eV, and is negative since it favours the minority spin.", "The magnetic order is undecided, since the lowest states are too close to rank with confidence. The values are for one of them. DFT often gives a metal weak moments that the real one lacks, so this one's may not be real.", "This is the lowest state found from six collinear starts. The list's distances and energies, per Ba, are from rougher runs with fewer k-points, on the structure relaxed from parallel spins. With the two compared states relaxed and with the full k-points, the best other state lies 1.6 meV per Ba higher. Most of the moment lies outside the spheres of the atoms that count as magnetic, so these energies aren't couplings between those atoms' spins.", "Its states at the Fermi level have no value with spin–orbit coupling, since the ground state and the further runs with it and without it don't all have the same net moment, which may or may not be the coupling's doing."]}}